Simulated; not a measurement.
{"formula": "Tl2Ni(SeO3)2", "space_group": "C2/m", "property": "electric field gradients and quadrupole couplings", "method": {"name": "r²SCAN+U+rVV10 (U = 2.4 eV on Ni)", "program": "our DFT code", "known_error": "In our tests on 74 crystals, none a known magnet or with a U, 83 quadrupole couplings lay typically 10% from the measured ones, but small ones can be far off, and in four salts with nearly degenerate d orbitals Fe's Mössbauer splittings were mostly 1.6 to 3 times too large."}, "notes": ["The gradients are for atoms at rest. Vzz is the tensor's principal value of largest size. A coupling is the size of eQVzz/h, for the isotope's tabulated quadrupole moment Q (Stone, IAEA, INDC(NDS)-0833, 2021). A site's number counts its element's sites in the structure's order.", "Spin–orbit coupling is left out, which can move the gradients at and beside Tl. In our tests it moved some heavy elements' by next to nothing, and Bi's in Bi₂Se₃ by over half.", "The gradient at Ni is less sure than the known error says. In our repeats of gradients over 0.3 × 10²¹ V/m² that passed our other checks, our DFT code's and VASP's sizes differed by over a quarter at 17 of 48 sites of Ni and 12 of 44 of Ir, against 4% of all others.", "We haven't compared a gradient at Tl with measurement, so the known error doesn't cover it.", "The gradients are those of the magnetic state, whose order, uneven filling of the orbitals or slight distortion can give a site a gradient or an asymmetry that the structure's symmetry forbids. Where it makes a site's atoms differ, the largest is given. An NQR line leaves out the hyperfine field of that order, which would split it.", "The remaining notes are on the crystal's structure and ground state.", "In our tests on oxides of divalent Mn or Ni, the gap in r²SCAN with a U was mostly too narrow, by up to 1.8 eV.", "r²SCAN+U+rVV10 can choose the wrong magnetic order, or give one to a crystal that really has none."], "caution": "The crystal's structure or ground state is in some doubt; see the notes after the results.", "values": {"sites": {"Tl": {"Vzz_1e21_V_per_m2": -17.6, "asymmetry": 0.21}, "Ni": {"Vzz_1e21_V_per_m2": 22.0, "asymmetry": 0.07, "isotope": "61Ni", "quadrupole_coupling_size_MHz": 86.3, "highest_NQR_line_MHz": 43.2}, "Se": {"Vzz_1e21_V_per_m2": -35.4, "asymmetry": 0.07}, "O1": {"Vzz_1e21_V_per_m2": 13.7, "asymmetry": 0.12, "Vzz_axis": "towards a neighbouring Se", "isotope": "17O", "quadrupole_coupling_size_MHz": 8.5, "highest_NQR_line_MHz": 2.54}, "O2": {"Vzz_1e21_V_per_m2": 13.9, "asymmetry": 0.45, "Vzz_axis": "towards a neighbouring Se", "isotope": "17O", "quadrupole_coupling_size_MHz": 8.6, "highest_NQR_line_MHz": 2.49}}}, "structure": {"cell": {"a": 11.713, "b": 5.291, "c": 7.676, "beta": 127.16}, "sites": [["Tl", "4i", 0.1859, 0, 0.7351], ["Ni", "2a", 0, 0, 0], ["Se", "4i", 0.4514, 0, 0.6867], ["O", "4i", 0.3679, 0, 0.1379], ["O", "8j", 0.1023, 0.2514, 0.236]], "relaxed_in": "r²SCAN+U+rVV10 (U = 2.4 eV on Ni)", "starting_structure": "a calculated one from the Alexandria database"}, "ground_state": {"method": "r²SCAN+U+rVV10", "program": "our DFT code", "energy_above_hull_meV_per_atom": 119, "magnetic_order": "antiferromagnetic"}, "notes_on_the_results": {"notes": ["By Löwdin's projections, O1's p orbital along the axis of Vzz holds 1.38 electrons, and the two across it 1.77 each on average; O2's p orbital along the axis of Vzz holds 1.42 electrons, and the two across it 1.79 each on average. These counts move charge from anions to cations, so they compare only between sites with like neighbours, and to about 0.03 electron. In our tests such counts followed large changes of a gradient, but not always those of about 10%.", "The remaining notes are on the crystal's structure and ground state.", "The electrons with a U may settle in several states, and this is the lowest that a search found in this cell."]}, "run_times": {"this_property": ["Our DFT code, r²SCAN+U+rVV10 single point with electric field gradients (22 atoms, 120 k-points, spin-polarised): 79 s on 16 vCPUs (Intel Xeon).", "Our DFT code, r²SCAN+U+rVV10 single point (22 atoms, 120 k-points, spin-polarised): 76 s on 16 vCPUs (Intel Xeon).", "Together these used 41 vCPU-minutes."]}}